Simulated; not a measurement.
{"formula": "Tl2GeCl4F2", "space_group": "C2/m", "property": "relaxed structure and formation energy", "method": {"name": "r²SCAN+rVV10", "program": "our DFT code"}, "notes": ["A learned potential took the relaxation's first steps, and DFT finished it. No distortion of lower symmetry was looked for, except any that an order of spins or orbitals brings, so the crystal may be unstable against one.", "The values with spin–orbit coupling rest on a further run, with no atom moved. All the others leave it out. In our tests on six compounds, our DFT code and VASP differed by 0.01 eV per atom on average in the coupling's effect on the formation energy.", "The hull is built from a list of measured and predicted phases of these elements, in the same method. Most of those were relaxed by a learned potential and then loosely by DFT, which in a few left the potential's cell as it was.", "Without spin–orbit coupling, which lowers free atoms of Tl, Pb, Bi and Po, the cohesive energy is too high.", "Our list of phases has no other structure of this formula, so none was compared.", "Without spin–orbit coupling, the gap in r²SCAN+rVV10 of a halide of Tl or Pb is typically about 10% too narrow."], "caution": "Some of these results are doubtful; see the notes after them.", "structure": {"cell": {"a": 10.954, "b": 6.754, "c": 5.504, "beta": 100.85}, "sites": [["Tl", "4i", 0.3302, 0, 0.6866], ["Ge", "2a", 0, 0, 0], ["Cl", "8j", 0.0954, 0.243, 0.8083], ["F", "4i", 0.1304, 0, 0.2522]], "relaxed_in": "r²SCAN+rVV10", "before_relaxation": {"source": "a calculated one from the Alexandria database", "space_group": "C2/m", "cell": {"a": 11.424, "b": 7.042, "c": 6.262, "beta": 110.18}, "sites": [["Tl", "4i", 0.2999, 0, 0.7358], ["Ge", "2a", 0, 0, 0], ["Cl", "8j", 0.0738, 0.2354, 0.8181], ["F", "4i", 0.1495, 0, 0.2372]]}}, "values": {"formation_energy_eV_per_atom": -1.588, "energy_above_hull_meV_per_atom": 35, "cohesive_energy_eV_per_atom": 3.34, "band_gap_eV": 3.4, "gap_is_direct": false, "least_direct_gap_eV": 3.68, "density_g_per_cm3": 5.49, "volume_Å3_per_atom": 22.22, "magnetic_order": "none", "formation_energy_with_spin_orbit_eV_per_atom": -1.546, "band_gap_with_spin_orbit_eV": 3.35, "least_direct_gap_with_spin_orbit_eV": 3.64, "dimensions_of_bonding": 3, "is_polar": false, "nearest_neighbours_Å": {"Ge–F": 1.79, "Ge–Cl": 2.31, "Tl–F": 2.92}, "neighbours": {"Tl": "3 F (1 at 2.92 and 2 at 3.41 Å) and 6 Cl (2 at 3.23, 2 at 3.25 and 2 at 3.34 Å) [2 more Cl at 3.45 Å]", "Ge": "2 F at 1.79 Å (180° apart) and 4 Cl at 2.31 Å [GeF₂Cl₄ octahedron]", "Cl": "1 Ge at 2.31 Å and 3 Tl (1 at 3.23, 1 at 3.25 and 1 at 3.34 Å)", "F": "1 Ge at 1.79 Å and 3 Tl (1 at 2.92 and 2 at 3.41 Å)"}, "lowest_mixture_of_other_formulas": [{"formula": "Tl2GeCl6", "space_group": "Fm-3m", "share_of_atoms": 0.667, "formation_energy_eV_per_atom": -1.189, "structure_is_by_analogy": true}, {"formula": "Tl2GeF6", "space_group": "P-3m1", "share_of_atoms": 0.333, "formation_energy_eV_per_atom": -2.491, "structure_is_from": "the Materials Project"}], "energy_above_that_mixture_meV_per_atom": 35}, "notes_on_the_results": {"notes": ["The crystal's relaxation moved far from the starting structure.", "Through its 6 Cl and 3 F, Tl shares faces with 1 Tl and 2 Ge, edges with 4 Tl and 1 Ge, and corners with 6 Tl and 1 Ge. Through its 4 Cl and 2 F, Ge shares faces with 4 Tl, edges with 2 Tl, and corners with 2 Tl.", "The formation energy is relative to hcp Tl, diamond Ge, Cl₂ molecules and F₂ molecules.", "No moments survive from a start with parallel spins.", "The band gap is indirect, from a point near k = (0.3, 0.48, −0.33) to Γ. The least direct gap lies at Γ. Here k is in the reciprocal axes of the conventional cell."], "on_the_method": {"known_error": "On compounds with a large volume per atom in our tests, it missed measured formation enthalpies by 0.06 eV per atom and volumes by 1.7% on average. Its competing phases and elements may have used any of our builds. Put on one zero, their energies agreed within 0.13 meV per atom in nine of ten, but about one magnetic run in fifty ended in another state."}}, "run_times": {"relaxation_and_ground_state": ["The learned potential PET-MAD, first guess at the structure, which DFT may not use (9 atoms): 14 s on 4 vCPUs (AMD EPYC).", "Our DFT code, r²SCAN+rVV10 single point, 2 runs (9 atoms): 6 s (30 k-points) and 7 s (48 k-points, spin-polarised) on 4 vCPUs.", "Our DFT code, r²SCAN+rVV10 relaxation, 3 runs (9 atoms): from 6 s (50 k-points, 2 steps) to 17 s (48 k-points, 9 steps) on 16 vCPUs (Intel Xeon), summing to 30 s.", "Our DFT code, r²SCAN+rVV10 single point with band energies (9 atoms, 50 k-points, bands at 90 k-points): 9 s on 16 vCPUs (Intel Xeon).", "Our DFT code, r²SCAN+rVV10 single point with band energies (9 atoms, 50 k-points, bands at 20 k-points): 10 s on 4 vCPUs (Intel Xeon).", "Our DFT code, r²SCAN+rVV10+SOC single point with band energies (9 atoms, 30 k-points, bands at 12 k-points): 9 s on 16 vCPUs (Intel Xeon).", "Together these used 15 vCPU-minutes."]}}